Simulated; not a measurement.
{"formula": "Sr8Rh3TaO16", "space_group": "I-4", "property": "relaxed structure and formation energy", "method": {"name": "r²SCAN", "program": "dft", "known_error": "On oxides and halides in our tests, it missed measured formation enthalpies by 0.07 eV per atom and volumes by 1% on average. Its competing phases and elements may have used one too. Put on one zero, their energies agreed within 0.13 meV per atom in nine of ten, but about one magnetic run in fifty ended in another state."}, "notes": ["A learned potential took the relaxation's first steps, and DFT finished it. No distortion of lower symmetry was looked for, except any that an order of spins or orbitals brings, so the crystal may be unstable against one.", "The values with spin–orbit coupling rest on a further run, with no atom moved and the spins started along c. All the others leave it out.", "The hull is built from a list of measured and predicted phases of these elements, in the same method. Most of those were relaxed by a learned potential and then loosely by DFT, which in a few left the potential's cell as it was.", "In our tests the cohesive energies of 22 transition metals missed by 0.4 eV per atom on average, and a compound carries its elements' errors in proportion.", "The states at the Fermi level are averaged over about 0.1 eV.", "A label such as Sr1 counts that element's sites, in the structure's order.", "The formation energy is relative to fcc Sr (ferromagnetic in r²SCAN, unlike the real metal; the moments lower that metal by about 8 meV per Sr atom), fcc Rh, bcc Ta and O₂ molecules.", "Our list of phases has no other structure of this formula, so none was compared.", "Without a U, r²SCAN can turn an insulating oxide or halide with moments into a metal.", "The magnetic orders were compared without spin–orbit coupling, which is strong on Rh, and can change which is lowest.", "r²SCAN can give a metal moments that are too large, or that the real one lacks, and can choose the wrong order."], "caution": "Some of these results are doubtful; see the notes after them.", "values": {"formation_energy_eV_per_atom": -2.527, "energy_above_hull_meV_per_atom": 2, "cohesive_energy_eV_per_atom": 5.53, "band_gap_eV": 0.0, "states_at_fermi_level_per_eV_per_atom": 0.24, "unenhanced_sommerfeld_coefficient_mJ_per_K2_per_mol_of_atoms": 0.55, "density_g_per_cm3": 6.17, "volume_Å3_per_atom": 13.9, "magnetic_order": "ferromagnetic", "kind_of_order_is_decided_in_this_method": false, "net_moment_μB_per_formula_unit": 1.64, "formation_energy_with_spin_orbit_eV_per_atom": -2.529, "band_gap_with_spin_orbit_eV": 0.0, "states_at_fermi_level_with_spin_orbit_per_eV_per_atom": 0.26, "dimensions_of_bonding": 3, "is_polar": false, "nearest_neighbours_Å": {"Ta–O": 1.93, "Rh–O": 1.97, "Sr–O": 2.43}, "neighbours": {"Sr1, Sr2, Sr3 and Sr4": "9 O at 2.43 to 2.95 Å", "Rh1, Rh2 and Rh3": "6 O at 1.97 to 2.08 Å [RhO₆ octahedron]", "Ta": "6 O (4 at 1.93 and 2 at 2.03 Å) [TaO₆ octahedron]", "O1, O2 and O3": "1 Rh at 2.06 to 2.08 Å and 5 Sr (1 at 2.43 to 2.44 and 4 at 2.76 to 2.77 Å)", "O4": "1 Ta at 2.03 Å and 5 Sr (1 at 2.52 and 4 at 2.76 Å)", "O5": "2 Rh at 1.98 Å (161° apart) and 4 Sr (2 at 2.46 to 2.48 and 2 at 2.92 to 2.95 Å)", "O6": "1 Ta at 1.93 Å, 1 Rh at 1.97 Å (Ta–O–Rh 175°) and 4 Sr (2 at 2.67 and 2 at 2.80 Å)"}, "shortest_distances_of_other_pairs_Å": {"Sr–Rh": 3.32, "Sr–Ta": 3.36, "Sr–Sr": 3.72, "Rh–Rh": 3.9, "Rh–Ta": 3.9}, "lowest_mixture_of_other_formulas": [{"formula": "Sr2RhO4", "space_group": "I4_1/acd", "share_of_atoms": 0.5, "formation_energy_eV_per_atom": -2.217, "structure_is_from": "the Materials Project"}, {"formula": "Sr4RhTaO8", "space_group": "Cmmm", "share_of_atoms": 0.5, "formation_energy_eV_per_atom": -2.842, "structure_is_by_analogy": true}], "energy_above_that_mixture_meV_per_atom": 2}, "structure": {"cell": {"a": 5.515, "c": 25.585}, "sites": [["Sr", "4e", 0, 0, 0.1753], ["Sr", "4e", 0, 0, 0.3247], ["Sr", "4f", 0, 0.5, 0.0734], ["Sr", "4f", 0, 0.5, 0.5721], ["Rh", "2a", 0, 0, 0], ["Rh", "2b", 0, 0, 0.5], ["Rh", "2c", 0, 0.5, 0.25], ["Ta", "2d", 0, 0.5, 0.75], ["O", "4e", 0, 0, 0.0805], ["O", "4e", 0, 0, 0.4195], ["O", "4f", 0, 0.5, 0.1686], ["O", "4f", 0, 0.5, 0.6706], ["O", "8g", 0.2089, 0.2911, 0.0002], ["O", "8g", 0.2362, 0.2407, 0.75]], "relaxed_in": "r²SCAN", "before_relaxation": {"source": "a guess, made by putting other elements into another crystal's structure, and relaxing or resizing it with learned potentials", "space_group": "I-4", "cell": {"a": 5.501, "c": 25.731}, "sites": [["Sr", "4e", 0, 0, 0.1749], ["Sr", "4e", 0, 0, 0.3251], ["Sr", "4f", 0, 0.5, 0.0735], ["Sr", "4f", 0, 0.5, 0.5718], ["Rh", "2a", 0, 0, 0], ["Rh", "2b", 0, 0, 0.5], ["Rh", "2c", 0, 0.5, 0.25], ["Ta", "2d", 0, 0.5, 0.75], ["O", "4e", 0, 0, 0.0805], ["O", "4e", 0, 0, 0.4195], ["O", "4f", 0, 0.5, 0.1691], ["O", "4f", 0, 0.5, 0.6712], ["O", "8g", 0.2056, 0.2944, 0.0006], ["O", "8g", 0.2212, 0.2258, 0.75]]}}, "notes_on_the_results": {"notes": ["Through their 9 O, Sr1 and Sr2 each share faces with 5 Sr, 2 Rh and 2 Ta, edges with 4 Sr, and corners with 8 Sr and 1 Rh. Through its 9 O, Sr3 shares faces with 5 Sr and 4 Rh, edges with 4 Sr, and corners with 8 Sr and 1 Rh. Through its 9 O, Sr4 shares faces with 5 Sr and 4 Rh, edges with 4 Sr, and corners with 8 Sr and 1 Ta. Through their 6 O, Rh1 and Rh2 each share faces with 8 Sr, and corners with 2 Sr and 4 Rh (Rh–O–Rh 161°). Through its 6 O, Rh3 shares faces with 8 Sr, and corners with 2 Sr and 4 Ta. Through its 6 O, Ta shares faces with 8 Sr, and corners with 2 Sr and 4 Rh.", "The magnetic order is undecided, since the lowest states are too close to rank with confidence."]}, "run_times": {"relaxation_and_ground_state": ["The learned potential PET-MAD, first guess at the structure, which DFT may not use (28 atoms): 16 s on 4 vCPUs (AMD EPYC).", "r²SCAN single point, 2 runs (28 atoms): 35 s (72 k-points, light settings) and 49 s (25 k-points, spin-polarised) on 4 vCPUs (AMD EPYC).", "r²SCAN single point, 11 runs (spin-polarised, light settings): from 20 s (28 atoms, 72 k-points) to 25 min (112 atoms, 72 k-points) on 16 vCPUs (AMD EPYC), summing to 31 min.", "r²SCAN single point (112 atoms, 128 k-points, spin-polarised): 16 min on 32 vCPUs (AMD EPYC).", "r²SCAN relaxation, 6 runs (spin-polarised): from 37 s (28 atoms, 100 k-points, 2 steps) to 11 min (56 atoms, 256 k-points, 3 steps) on 16 vCPUs (AMD EPYC), summing to 20 min.", "r²SCAN single point, 7 runs (spin-polarised, light settings): from 47 s (28 atoms, 72 k-points) to 3.8 min (28 atoms, 64 k-points) on 16 vCPUs, summing to 13 min.", "r²SCAN single point (112 atoms, 18 k-points, spin-polarised, light settings): 34 min on 32 vCPUs (AMD EPYC).", "r²SCAN single point, with its SCF unconverged (112 atoms, 18 k-points, spin-polarised, light settings): 42 min on 16 vCPUs (AMD EPYC).", "r²SCAN relaxation, unfinished (112 atoms, 45 k-points, spin-polarised): 9.3 h on 16 vCPUs (AMD EPYC).", "r²SCAN single point with band energies, 2 runs (28 atoms, 512 k-points, spin-polarised): 2.4 min (bands at 9 k-points) and 3.4 min (bands at 94 k-points) on 16 vCPUs (AMD EPYC).", "r²SCAN single point with density of states (28 atoms, 64 k-points, 512-point k-mesh for the density of states, spin-polarised): 86 s on 16 vCPUs (AMD EPYC).", "r²SCAN+SOC single point with density of states (28 atoms, 64 k-points, 512-point k-mesh for the density of states): 15 min on 16 vCPUs (AMD EPYC).", "Together these used 210 vCPU-hours."]}}